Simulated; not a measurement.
{"formula": "V3Co4B7", "space_group": "Cmcm", "property": "orbital make-up of the electronic states", "method": {"name": "r²SCAN, with Löwdin's projections of the states", "program": "our DFT code", "known_error": "In our tests on 61 crystals, our DFT code and VASP agreed within 0.05 eV on a centre and 1 point on a share nine times in ten, but another choice of orbitals often changes a share by 10 to 60% of itself, and typically moves a centre by 0.1 eV, or by 0.3 for an early metal's d and 0.7 for a metal's p."}, "notes": ["Our DFT code projects the states on free atoms' orbitals, made orthogonal by Löwdin's method, and our own script averages over energy, so counts and shares are approximate.", "A shell's centre is the mean energy of the middle 80% of its filled states, over all its element's atoms, and its marks are the means around their 10% and 90% points. Its count includes its share of the bonds, so a formally empty shell has one too.", "Energies are from the Fermi level, and states are counted down to −12 eV, or −17 for V 3d and B 2p. A shell may have gaps between its marks, so its centre is a mean and needn't be a level. Weight in a distant band can pull a mark far out, and the centre too.", "Densities of states are of both spins, and are converged to about 5%, except beside narrow peaks and in dips. Those at the Fermi level are averaged over about 0.1 eV, so beside a steep edge they take in its tail.", "The rest of the states lies in shells that aren't named, such as most elements' outer s, or in no orbital, as between the atoms. Most metals' empty p shells aren't projected on, so their neighbours' counts and shares take in part of that weight.", "The remaining notes are on the crystal's structure and ground state.", "r²SCAN puts the magnetic metals Cr, Fe and Co too low in energy beside many of their compounds, so one that has been made can seem unstable, most of all where that element is among its competing phases.", "r²SCAN can give a metal moments that are too large, or that the real one lacks, and can choose the wrong order."], "caution": "The crystal's structure or ground state is in some doubt; see the notes after the results.", "structure": {"cell": {"a": 2.965, "b": 17.93, "c": 8.832}, "sites": [["V", "4c", 0, 0.1958, 0.25], ["V", "8f", 0, 0.0772, 0.5514], ["Co", "4c", 0, 0.0407, 0.25], ["Co", "4c", 0, 0.3449, 0.25], ["Co", "8f", 0, 0.304, 0.5083], ["B", "4c", 0, 0.4537, 0.25], ["B", "8f", 0, 0.2126, 0.6494], ["B", "8f", 0, 0.3906, 0.6477], ["B", "8f", 0, 0.4854, 0.5909]], "relaxed_in": "r²SCAN", "starting_structure": "a guess, made by putting other elements into another crystal's structure, and relaxing or resizing it with learned potentials"}, "values": {"filled_shells": {"V 3d": {"electrons_per_atom": 3.9, "centre_eV": -2.67, "lower_mark_eV": -6.6, "upper_mark_eV": -0.4}, "Co 3d": {"electrons_per_atom": 7.8, "centre_eV": -2.76, "lower_mark_eV": -5.4, "upper_mark_eV": -0.8}, "B 2p": {"electrons_per_atom": 2.7, "centre_eV": -5.33, "lower_mark_eV": -9.8, "upper_mark_eV": -2.2}}, "states_at_the_fermi_level_per_eV_per_atom": 0.55, "mean_states_per_eV_per_atom_in_ranges_from_the_fermi_level": {"−1.5 to 0 eV": 0.59, "−0.3 to 0 eV": 0.47, "0 to 0.3 eV": 0.48, "0 to 1.5 eV": 0.62}, "shares_at_the_fermi_level_percent": {"Co 3d": 48, "V 3d": 40, "B 2p": 9, "the rest": 3}, "states_at_the_fermi_level_per_eV_per_atom_of_its_element": {"V 3d": 1.05, "Co 3d": 0.92, "B 2p": 0.1}}, "ground_state": {"method": "r²SCAN", "program": "our DFT code", "energy_above_hull_meV_per_atom": 80, "magnetic_order": "ferromagnetic", "kind_of_order_is_decided_in_this_method": false}, "notes_on_the_results": {"notes": ["Within 1.5 eV of the Fermi level the density of states, per eV and atom and averaged over about 0.1 eV, is highest (0.82) at +1.30 eV. Within 1.5 eV of the Fermi level it is lowest (0.39) at +0.25 eV.", "The remaining notes are on the crystal's structure and ground state.", "The magnetic order is undecided, since the lowest states are too close to rank with confidence."]}, "run_times": {"this_property": ["Our DFT code, r²SCAN single point with density of states (28 atoms, 576 k-points, 3,872-point k-mesh for the density of states, spin-polarised): 10 min on 16 vCPUs (Intel Xeon)."]}}